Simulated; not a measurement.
{"formula": "Mn2TiGa", "space_group": "P4/mmm", "property": "magnetocrystalline anisotropy and orbital moments", "method": {"name": "r²SCAN with spin–orbit coupling, in the projected form, by second variation, summed by tetrahedra, without the spins' canting", "program": "dft", "known_error": "On 20 ferromagnetic metals in our tests, given their measured structures and orders, it had the measured easy direction for 16 and the anisotropy constant within a factor of two for 10, but another order can reverse its sign. r²SCAN has no unique form for spins that can tilt. On 60 random magnets with small cells, in the DFT code but with smearing, older PAW data and coarser k-meshes, the spin–orbit part in its multicollinear form, which we trust less, differed from the projected form's by a median of 21%, and had the other sign for 6."}, "notes": ["The anisotropy field is 2K/M, the magnetic hardness is √(K/μ₀M²), and the bound on the energy product is for a coercivity as large as that field.", "The anisotropy is for 0 K, and includes the dipolar energy. We haven't tested the orbital moments against measurements.", "The remaining notes are on the crystal's structure and ground state.", "r²SCAN can give a metal moments that are too large, or that the real one lacks, and can choose the wrong order."], "values": {"anisotropy_constant_MJ_per_m3": 0.77, "anisotropy_energy_meV_per_magnetic_atom": 0.13, "easy_axis": "c", "direction_is_clear_of_the_k_point_error": true, "anisotropy_field_T": 2.6, "magnetic_hardness_parameter": 1.3, "bound_on_the_energy_product_kJ_per_m3": 115, "spin_magnetisation_T": 0.76, "orbital_moments_μB": {"spins along c": {"Mn": 0.012, "Ti": -0.014}, "spins along a": {"Mn": 0.014, "Ti": -0.015}}}, "structure": {"cell": {"a": 4.046, "c": 3.321}, "sites": [["Mn", "2e", 0, 0.5, 0.5], ["Ti", "1a", 0, 0, 0], ["Ga", "1c", 0.5, 0.5, 0]], "relaxed_in": "r²SCAN", "starting_structure": "a calculated one from the Open Quantum Materials Database"}, "ground_state": {"method": "r²SCAN", "program": "dft", "energy_above_hull_meV_per_atom": 10, "magnetic_order": "ferrimagnetic"}, "notes_on_the_results": {"notes": ["Spin–orbit coupling is added to the collinear state by second variation. In r²SCAN the spin moments within atomic spheres are Mn 2.64, Ti −1.11, Ga −0.13 μB. The magnetic atoms are taken to be those of Mn.", "The easy axis is c. Spins at right angles to it, along a, cost 0.131 meV per magnetic atom more, so K = 0.77 MJ/m³, to within about 0.02 from the k-points and how they are summed.", "In meV per magnetic atom, the energy along a less that along c is made of +0.150 from spin–orbit coupling in second variation with smearing, +0.006 from removing the smearing and −0.024 from the dipolar fields between the atoms (without a sample's shape). Half the change in each element's spin–orbit energy is Mn +0.133, Ti +0.001, Ga +0.014. That splits what two elements cause together equally between them, and would add up to the first part if second order were exact.", "Orbital moments are means over a site's atoms, projected on orthogonalised (Löwdin) atomic orbitals, in second variation, and positive where parallel to the atom's spin.", "The dipolar part is summed over the spin density of the run without spin–orbit coupling. It leaves out each atom's field on itself, taking an atom to be all the points that lie nearest to it. With touching spheres as the atoms, it would be −0.023 meV per magnetic atom, in place of −0.024.", "In its projected form, r²SCAN sees the spin density only along the direction that is being tested, so a tilt of the spins away from that direction has no exchange field. Symmetry lets the spins cant when they lie along some of these directions. The projected form leaves out the energy of that canting, which can exceed the whole anisotropy, and reverse its sign.", "The finest k-mesh has 5,488 points. The directions' energies are summed on it by tetrahedra, which have no smearing but converge more slowly with the k-mesh. The density, the spin and orbital moments and the elements' shares have a Gaussian smearing of 0.1 eV. The PAW data and the cutoff, of 528 eV, are the defaults of the DFT code."]}, "run_times": {"this_property": ["r²SCAN single point (4 atoms, 686 k-points, spin-polarised): 12 s on 4 vCPUs (Intel Xeon).", "NumPy and SciPy, dipolar sum over the spin density: 2 s on 4 vCPUs (Intel Xeon).", "r²SCAN single point with force-theorem magnetic anisotropy, continued from the converged state (4 atoms, 686 k-points, 5,488-point k-mesh for the non-self-consistent bands, spin-polarised): 81 s on 4 vCPUs (Intel Xeon).", "Together these used 6.3 vCPU-minutes."]}}